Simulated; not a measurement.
{"material": "amorphous SiO₂/largely crystalline HfO₂ with an oxide layer of 50% Mo and 50% Pr", "family": "dipole layers between amorphous silica and largely crystalline hafnia", "design": {"dopant": "Pr", "codopant": "Mo", "share": 50}, "added_cations_1e14_per_cm2": {"Mo": 3.63, "Pr": 3.63}, "method": "Learned potentials made this structure. NEP89 quenched the two films, and PET-MAD relaxed them, and then, with every mass set to 25 u, melted the middle of the stack at 5000 K, held it at 3200 K for 4.5 ps, cooled it to 1400 K in 9 ps and then to 100 K, and relaxed it. r²SCAN in our DFT code at 500 eV (PAW, Γ point, dipole correction) then relaxed it for up to 12 steps, towards 0.12 eV/Å. Atoms tagged 0 stayed where the potentials put them, and those tagged 2 moved as one body. The undoped stacks' and crystalline oxides' values were calculated beforehand in our DFT code, with the same PAW files. A threshold shift is the vacuum step of a blank, which is the same stack with a layer of HfO₂, less this stack's. The learned potential is poor for open 4f shells, so it melted La in place of Pr, and only the DFT relaxation tells the two apart. There Pr is trivalent, with its 4f electrons held in the core, so their levels are left out of the gap.", "check_against_measurements": "This method missed its check: for six elements, differences between mean shifts were 0.32 V off, where 0.25 was allowed and predicting no change gives 0.44. That supports a large change's direction, and not its size. The other quantities are unchecked. No measured shift was compared for Mo. No measured shift was compared for Pr.", "limits": "There is no silicon channel, gate metal or fixed charge, and the layer was put at the interface by hand. The potentials have no explicit long-range electrostatics. PET-MAD's energies favour large dipoles more than r²SCAN's do, so it probably exaggerates differences between layers. The slab's free faces can set its gap. The melt's height is fixed by an assumed volume for each oxide, which the added thickness mostly repeats.", "note": "This is one small glass. Its step scatters from glass to glass by 0.6 to 1.2 V, depending on the layer, so only the mean of many is a prediction. A state's shares are as our DFT code divides it among the atoms, and another division would give other shares.", "caution": "Some of these results are doubtful; see the notes after them.", "zero_of_the_shifts": "The blank only adds HfO₂ to HfO₂, which should shift nothing, yet its vacuum step lies 0.26 ± 0.05 V from that of the stack with no layer, for an unknown cause. So the zero of these shifts is unsure by about that much, and those from the blank were mostly more negative than the measured ones.", "threshold_shift_of_all_cells_V": {"mean": -0.447, "standard_error": 0.077, "cells": 127, "mean_from_the_stack_with_no_layer": -0.185}, "r2SCAN": {"vacuum_step_hafnia_less_silica_eV": -1.363, "slab_gap_eV": 1.808, "highest_filled_state_shares": {"Si": 0.01, "O": 0.95, "Hf": 0.02, "Mo": 0.01, "Pr": 0.01}, "lowest_empty_state_shares": {"Si": 0.02, "O": 0.39, "Hf": 0.0, "Mo": 0.57, "Pr": 0.01}, "threshold_shift_V": -0.033, "largest_force_left_eV_per_angstrom": 0.337, "dopants": {"Mo": {"effective_coordination_number": 4.2, "oxygen_bond_angstrom": 1.794, "share_of_its_oxygens_on_Si": 0.11, "share_of_its_oxygens_on_Hf": 0.56}, "Pr": {"effective_coordination_number": 5.8, "oxygen_bond_angstrom": 2.445, "share_of_its_oxygens_on_Si": 0.28, "share_of_its_oxygens_on_Hf": 0.6}}, "Si_O_Si_bridges": 44, "oxygens_on_one_Si": 8, "O_O_bonds": 0}, "structure_from_the_learned_potentials": {"cell_angstrom": [10.5, 10.5, 30.0], "elements": "Si O O Si O O O O O O O O O O Si O O O O Si O Si O Si O O O Si O O Si O Si Si O O O O O Si O O Si Si Si Si Si O O O O O O Si Si O O O Si Si Si Si O O O O O O Si Si O O O O Hf O O Hf Hf O O Hf O O O O O Hf Hf O O Hf Hf O O Hf O O O O O Hf O O O Hf Hf Hf O O Hf O O O Hf O O O O O O O O Hf O Hf Hf Hf Hf O O O O O O O O Hf Hf Hf Hf O O O O Mo Pr O O Mo Mo O O O O O O O O Pr O O Pr O Mo O Pr O O O", "tags": "10011111001101001000000010101101100110010001010000011001001111001111100122122122222111111222112121112121222112121222112211221121211122121222111111111111111111111111111111", "positions_angstrom": [[6.116, 5.974, 9.584], [6.033, 1.217, 6.28], [3.886, 8.082, 8.596], [5.966, 6.86, 12.21], [1.293, 0.205, 11.671], [9.332, 7.481, 9.913], [9.981, 0.638, 9.888], [7.246, 4.993, 10.135], [4.447, 2.524, 8.007], [1.002, 2.716, 5.244], [2.814, 2.182, 12.611], [7.257, 2.678, 11.437], [8.086, 0.843, 7.966], [1.453, 7.681, 9.725], [3.244, 1.565, 8.537], [6.092, 9.52, 7.813], [10.376, 2.26, 12.096], [9.304, 9.105, 8.015], [6.905, 5.936, 6.009], [1.547, 9.244, 5.847], [5.449, 5.414, 8.259], [9.769, 4.477, 8.476], [0.288, 3.91, 7.376], [2.596, 6.413, 5.97], [7.394, 7.611, 11.664], [10.462, 9.365, 5.568], [7.892, 9.651, 10.045], [6.982, 0.121, 6.983], [5.091, 8.177, 12.648], [5.184, 6.237, 10.898], [2.14, 1.703, 5.858], [9.07, 4.48, 11.897], [7.885, 8.048, 10.16], [4.805, 9.402, 8.784], [7.857, 9.764, 5.914], [9.025, 3.355, 9.394], [0.133, 6.771, 11.964], [8.753, 5.523, 7.786], [1.642, 5.239, 5.372], [2.712, 0.926, 11.532], [5.622, 3.816, 6.108], [9.032, 7.354, 5.952], [8.516, 5.862, 6.222], [10.257, 0.745, 11.496], [4.952, 2.414, 6.456], [7.929, 10.428, 13.451], [9.152, 8.893, 6.38], [4.192, 6.049, 5.951], [2.104, 0.169, 5.306], [2.278, 7.878, 5.265], [9.487, 4.816, 5.361], [2.885, 1.705, 10.116], [6.556, 5.818, 13.253], [5.515, 5.344, 6.623], [2.284, 7.912, 8.348], [5.288, 9.492, 10.326], [2.138, 6.531, 7.525], [2.01, 1.713, 7.494], [8.883, 10.361, 8.986], [0.213, 6.773, 10.365], [10.049, 3.636, 12.862], [8.12, 3.781, 10.694], [3.814, 0.082, 8.374], [1.738, 9.137, 7.451], [0.178, 5.333, 9.567], [6.462, 10.468, 12.612], [6.814, 7.373, 9.158], [5.368, 7.162, 17.799], [5.239, 9.639, 11.941], [0.465, 4.179, 5.786], [3.65, 2.209, 5.509], [2.576, 7.937, 16.122], [7.284, 10.126, 24.69], [2.036, 3.115, 24.707], [2.088, 8.21, 20.599], [2.036, 10.12, 24.695], [4.479, 6.612, 24.756], [4.668, 5.002, 20.406], [5.908, 3.115, 23.216], [9.723, 3.119, 24.753], [7.283, 3.122, 24.683], [0.663, 10.12, 23.224], [9.725, 6.622, 24.747], [7.336, 1.778, 17.058], [3.371, 3.446, 20.784], [6.246, 4.889, 18.979], [3.508, 10.41, 20.737], [7.574, 5.022, 20.576], [7.172, 1.6, 20.568], [2.035, 6.622, 24.706], [4.479, 3.11, 24.751], [0.665, 3.121, 23.232], [5.898, 5.172, 16.919], [6.613, 9.573, 16.658], [10.048, 4.87, 22.938], [4.977, 9.907, 19.469], [2.072, 8.368, 22.744], [8.919, 0.784, 19.915], [0.717, 9.678, 21.001], [6.28, 10.283, 21.128], [7.32, 8.369, 22.739], [8.673, 3.073, 16.154], [10.046, 8.371, 22.932], [0.759, 6.668, 21.144], [2.075, 4.872, 22.751], [8.578, 8.37, 24.321], [3.328, 1.362, 24.329], [9.939, 6.136, 18.187], [3.29, 6.426, 20.976], [7.322, 4.878, 22.735], [2.557, 1.655, 20.802], [4.478, 10.112, 24.754], [8.505, 3.27, 20.218], [9.725, 10.12, 24.747], [8.575, 1.37, 24.318], [7.318, 1.371, 22.732], [3.486, 8.472, 19.081], [5.125, 1.495, 15.286], [10.047, 1.373, 22.934], [4.792, 1.363, 22.932], [1.301, 7.067, 18.616], [6.667, 8.705, 19.249], [4.797, 4.866, 22.941], [3.327, 8.362, 24.329], [4.891, 3.145, 17.379], [10.146, 2.447, 19.333], [8.575, 4.87, 24.321], [3.323, 6.831, 17.753], [5.909, 10.116, 23.221], [0.832, 3.019, 21.092], [9.466, 3.639, 14.354], [4.091, 5.562, 16.374], [2.072, 1.375, 22.744], [4.795, 8.364, 22.938], [2.155, 2.868, 15.317], [7.285, 6.621, 24.7], [4.177, 0.341, 17.625], [0.666, 6.621, 23.229], [5.914, 6.616, 23.226], [3.33, 4.863, 24.334], [1.748, 4.98, 20.472], [8.818, 8.084, 18.016], [10.319, 6.829, 16.14], [8.831, 6.372, 19.908], [5.904, 1.213, 19.089], [5.535, 1.578, 17.0], [8.704, 8.864, 20.515], [6.865, 3.949, 15.583], [9.178, 10.453, 12.351], [7.038, 8.121, 17.452], [0.86, 8.267, 15.783], [10.181, 2.194, 17.312], [0.362, 4.49, 19.053], [7.915, 1.342, 14.266], [0.51, 9.818, 16.588], [3.99, 4.387, 13.757], [3.242, 5.14, 18.902], [6.057, 3.335, 21.12], [1.056, 4.384, 13.069], [6.356, 2.986, 13.518], [0.628, 8.509, 14.116], [7.231, 6.709, 16.287], [8.935, 6.97, 13.548], [8.136, 8.996, 14.155], [2.521, 3.529, 13.754], [6.064, 6.316, 21.137], [1.901, 1.09, 16.967], [3.867, 10.5, 12.119], [8.887, 4.664, 17.294], [1.528, 1.504, 19.115]]}, "structure_after_r2SCAN": {"cell_angstrom": [10.5, 10.5, 30.0], "elements": "Si O O Si O O O O O O O O O O Si O O O O Si O Si O Si O O O Si O O Si O Si Si O O O O O Si O O Si Si Si Si Si O O O O O O Si Si O O O Si Si Si Si O O O O O O Si Si O O O O Hf O O Hf Hf O O Hf O O O O O Hf Hf O O Hf Hf O O Hf O O O O O Hf O O O Hf Hf Hf O O Hf O O O Hf O O O O O O O O Hf O Hf Hf Hf Hf O O O O O O O O Hf Hf Hf Hf O O O O Mo Pr O O Mo Mo O O O O O O O O Pr O O Pr O Mo O Pr O O O", "tags": "10011111001101001000000010101101100110010001010000011001001111001111100122122122222111111222112121112121222112121222112211221121211122121222111111111111111111111111111111", "positions_angstrom": [[6.138, 5.985, 9.574], [6.033, 1.217, 6.28], [3.886, 8.082, 8.596], [5.944, 6.944, 12.183], [1.433, 0.043, 11.508], [9.372, 7.505, 9.928], [10.094, 0.564, 9.755], [7.22, 4.97, 10.16], [4.447, 2.524, 8.007], [1.002, 2.716, 5.244], [2.574, 1.948, 12.79], [7.214, 2.512, 11.188], [8.086, 0.843, 7.966], [1.464, 7.651, 9.732], [3.244, 1.565, 8.537], [6.092, 9.52, 7.813], [10.52, 2.193, 11.794], [9.304, 9.105, 8.015], [6.905, 5.936, 6.009], [1.547, 9.244, 5.847], [5.449, 5.414, 8.259], [9.769, 4.477, 8.476], [0.288, 3.91, 7.376], [2.596, 6.413, 5.97], [7.379, 7.67, 11.64], [10.462, 9.365, 5.568], [7.917, 9.664, 10.036], [6.982, 0.121, 6.983], [5.065, 8.259, 12.63], [5.193, 6.318, 10.86], [2.14, 1.703, 5.858], [9.029, 4.316, 11.842], [7.92, 8.057, 10.146], [4.805, 9.402, 8.784], [7.857, 9.764, 5.914], [8.999, 3.323, 9.311], [0.095, 6.658, 11.973], [8.753, 5.523, 7.786], [1.642, 5.239, 5.372], [2.765, 0.921, 11.515], [5.622, 3.816, 6.108], [9.032, 7.354, 5.952], [8.516, 5.862, 6.222], [10.413, 0.641, 11.339], [4.952, 2.414, 6.456], [8.127, 10.332, 13.333], [9.152, 8.893, 6.38], [4.192, 6.049, 5.951], [2.104, 0.169, 5.306], [2.278, 7.878, 5.265], [9.487, 4.816, 5.361], [2.926, 1.762, 10.133], [6.526, 5.96, 13.262], [5.515, 5.344, 6.623], [2.284, 7.912, 8.348], [5.318, 9.49, 10.307], [2.138, 6.531, 7.525], [2.01, 1.713, 7.494], [8.892, 10.357, 8.958], [0.224, 6.744, 10.388], [10.244, 3.562, 12.591], [8.079, 3.695, 10.606], [3.814, 0.082, 8.374], [1.738, 9.137, 7.451], [0.162, 5.31, 9.577], [6.623, 10.434, 12.547], [6.874, 7.359, 9.13], [5.547, 6.859, 17.276], [5.328, 9.68, 11.905], [0.465, 4.179, 5.786], [3.65, 2.209, 5.509], [2.72, 7.464, 15.524], [7.39, 9.823, 24.137], [2.142, 2.812, 24.155], [2.213, 7.908, 20.024], [2.142, 9.817, 24.143], [4.585, 6.309, 24.204], [4.778, 4.672, 19.848], [6.014, 2.812, 22.663], [9.829, 2.816, 24.201], [7.389, 2.82, 24.131], [0.769, 9.818, 22.671], [9.831, 6.319, 24.195], [7.4, 1.534, 16.648], [3.484, 3.111, 20.249], [6.372, 4.605, 18.441], [3.59, 10.052, 20.216], [7.687, 4.732, 20.021], [7.29, 1.305, 20.052], [2.142, 6.319, 24.153], [4.585, 2.807, 24.199], [0.771, 2.818, 22.68], [6.16, 4.96, 16.371], [6.485, 9.425, 16.416], [10.154, 4.567, 22.385], [5.065, 9.594, 18.942], [2.178, 8.065, 22.191], [9.02, 0.474, 19.388], [0.811, 9.368, 20.448], [6.374, 9.988, 20.593], [7.426, 8.066, 22.186], [8.766, 2.765, 15.649], [10.153, 8.068, 22.379], [0.87, 6.37, 20.578], [2.181, 4.57, 22.198], [8.684, 8.067, 23.768], [3.434, 1.06, 23.776], [10.005, 5.85, 17.663], [3.388, 6.115, 20.405], [7.428, 4.575, 22.182], [2.669, 1.33, 20.246], [4.585, 9.81, 24.201], [8.613, 2.963, 19.718], [9.831, 9.817, 24.194], [8.681, 1.067, 23.765], [7.425, 1.068, 22.179], [3.64, 8.125, 18.524], [5.11, 1.142, 14.906], [10.153, 1.07, 22.381], [4.898, 1.06, 22.38], [1.418, 6.788, 18.009], [6.738, 8.33, 18.824], [4.903, 4.563, 22.388], [3.434, 8.059, 23.777], [5.042, 2.924, 16.9], [10.241, 2.145, 18.82], [8.681, 4.567, 23.768], [3.482, 6.492, 17.199], [6.015, 9.813, 22.669], [0.939, 2.712, 20.552], [9.942, 3.456, 14.155], [4.332, 5.263, 15.835], [2.178, 1.072, 22.191], [4.902, 8.061, 22.386], [2.346, 3.172, 15.202], [7.391, 6.318, 24.147], [4.128, 0.205, 17.269], [0.772, 6.318, 22.676], [6.02, 6.313, 22.674], [3.437, 4.56, 23.781], [1.85, 4.671, 19.926], [8.924, 7.938, 17.563], [10.363, 6.621, 15.664], [8.922, 6.123, 19.382], [5.979, 0.919, 18.614], [5.605, 1.322, 16.615], [8.865, 8.582, 19.999], [7.032, 3.708, 14.995], [9.348, 10.37, 12.23], [7.137, 7.942, 17.026], [1.038, 8.037, 15.488], [10.272, 1.921, 16.806], [0.447, 4.212, 18.515], [8.136, 1.287, 14.08], [0.945, 9.497, 16.496], [4.212, 4.089, 13.175], [3.33, 4.807, 18.355], [6.167, 3.034, 20.57], [1.256, 4.33, 12.587], [6.205, 2.522, 13.207], [0.75, 8.573, 13.914], [7.463, 6.562, 15.811], [8.811, 6.796, 13.558], [8.287, 8.966, 14.122], [2.623, 3.572, 13.543], [6.156, 5.985, 20.6], [2.027, 1.027, 16.408], [4.085, 10.719, 12.092], [8.872, 4.399, 16.856], [1.625, 1.249, 18.58]]}, "notes_on_the_results": {"known_limit": "Where our DFT code holds a lanthanide's 4f shell in the core, it uses pslibrary's PAW files with an added f projector. That projector was set by agreement with VASP, so a repeat in VASP isn't wholly independent. "}, "run_times": ["melt and quench of 2 cells with the learned potential PET-MAD, 64 runs (170 atoms): 4,188 to 8,327 s each on 4 vCPUs (AMD EPYC).", "r²SCAN relaxation in our DFT code, 128 runs (170 atoms): 178 to 1,289 s each on 16 vCPUs (AMD EPYC, Intel Xeon).", "HSE06 single point in our DFT code, 4 runs (170 atoms): 519 to 1,327 s each on 16 vCPUs (AMD EPYC, Intel Xeon)."]}